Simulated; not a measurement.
{"formula": "TaPdPt3", "space_group": "C2/c", "property": "relaxed structure and formation energy", "method": {"name": "r²SCAN", "program": "our DFT code", "known_error": "On alloys and other crystals with few anions or none in our tests, it missed measured formation enthalpies by 0.05 eV per atom and volumes by 1.5% on average. Its competing phases and elements may have used any of our builds. Put on one zero, their energies agreed within 0.13 meV per atom in nine of ten, but about one magnetic run in fifty ended in another state."}, "notes": ["A learned potential took the relaxation's first steps, and DFT finished it. No distortion of lower symmetry was looked for, except any that an order of spins or orbitals brings, so the crystal may be unstable against one.", "The values with spin–orbit coupling rest on a further run, with no atom moved. All the others leave it out. In our tests on six compounds, our DFT code and VASP differed by 0.01 eV per atom on average in the coupling's effect on the formation energy.", "The hull is built from a list of measured and predicted phases of these elements, in the same method. Most of those were relaxed by a learned potential and then loosely by DFT, which in a few left the potential's cell as it was.", "In our tests the cohesive energies of 22 transition metals missed by 0.4 eV per atom on average, and a compound carries its elements' errors in proportion.", "The states at the Fermi level are averaged over about 0.1 eV.", "A label such as Pt1 counts that element's sites, in the structure's order.", "The formation energy is relative to bcc Ta, fcc Pd (ferromagnetic in r²SCAN, unlike the real metal; the moments lower that metal by about 10 meV per Pd atom) and fcc Pt.", "Our list of phases has no other structure of this formula, so none was compared."], "values": {"formation_energy_eV_per_atom": -0.584, "energy_above_hull_meV_per_atom": 51, "cohesive_energy_eV_per_atom": 6.4, "band_gap_eV": 0.0, "states_at_fermi_level_per_eV_per_atom": 0.69, "unenhanced_sommerfeld_coefficient_mJ_per_K2_per_mol_of_atoms": 1.62, "density_g_per_cm3": 18.75, "volume_Å3_per_atom": 15.45, "magnetic_order": "none", "formation_energy_with_spin_orbit_eV_per_atom": -0.573, "band_gap_with_spin_orbit_eV": 0.0, "states_at_fermi_level_with_spin_orbit_per_eV_per_atom": 0.69, "dimensions_of_bonding": 3, "is_polar": false, "nearest_neighbours_Å": {"Pt–Pt": 2.75, "Pd–Pt": 2.76, "Ta–Pt": 2.76}, "neighbours": {"Ta": "9 Pt (4 at 2.76 and 5 at 2.81 Å) and 3 Pd (2 at 2.79 and 1 at 2.81 Å) [cuboctahedron]", "Pd": "9 Pt at 2.76 to 2.88 Å and 3 Ta (2 at 2.79 and 1 at 2.81 Å) [cuboctahedron]", "Pt1": "7 Pt at 2.75 to 2.84 Å, 2 Ta at 2.76 Å and 3 Pd (2 at 2.78 and 1 at 2.88 Å) [cuboctahedron]", "Pt2": "4 Pt (1 at 2.75, 2 at 2.79 and 1 at 2.80 Å), 4 Pd (2 at 2.76 and 2 at 2.80 Å) and 4 Ta at 2.81 Å [cuboctahedron]", "Pt3": "3 Ta (2 at 2.76 and 1 at 2.81 Å), 7 Pt at 2.79 to 2.84 Å and 2 Pd at 2.80 Å [cuboctahedron]"}, "shortest_distances_of_other_pairs_Å": {"Pd–Pd": 3.92}, "lowest_mixture_of_other_formulas": [{"formula": "TaPt3", "space_group": "P2_1/m", "share_of_atoms": 0.467, "formation_energy_eV_per_atom": -0.769, "structure_is_from": "the Materials Project"}, {"formula": "Ta2Pd5Pt5", "space_group": "C2/m", "share_of_atoms": 0.4, "formation_energy_eV_per_atom": -0.537, "structure_is_from": "Alexandria"}, {"formula": "TaPd2Pt5", "space_group": "I4/mmm", "share_of_atoms": 0.133, "formation_energy_eV_per_atom": -0.455, "structure_is_from": "Alexandria"}], "energy_above_that_mixture_meV_per_atom": 51}, "structure": {"cell": {"a": 4.845, "b": 14.056, "c": 4.815, "beta": 109.53}, "sites": [["Ta", "4e", 0, 0.1478, 0.25], ["Pd", "4e", 0, 0.3479, 0.25], ["Pt", "4e", 0, 0.5531, 0.25], ["Pt", "4e", 0, 0.7486, 0.25], ["Pt", "4e", 0, 0.9478, 0.25]], "relaxed_in": "r²SCAN", "before_relaxation": {"source": "a calculated one from the Alexandria database", "space_group": "C2/c", "cell": {"a": 4.885, "b": 14.138, "c": 4.859, "beta": 109.69}, "sites": [["Ta", "4e", 0, 0.1479, 0.25], ["Pd", "4e", 0, 0.3478, 0.25], ["Pt", "4e", 0, 0.553, 0.25], ["Pt", "4e", 0, 0.7486, 0.25], ["Pt", "4e", 0, 0.9479, 0.25]]}}, "notes_on_the_results": {"notes": ["No lower state came from starting with parallel or opposed spins."]}, "run_times": {"relaxation_and_ground_state": ["The learned potential PET-MAD, first guess at the structure, which DFT may not use (10 atoms): 9 s on 4 vCPUs (AMD EPYC).", "Our DFT code, r²SCAN single point, 4 runs (10 atoms): from 17 s (60 k-points, spin-polarised) to 22 s (320 k-points, light settings) on 4 vCPUs (Intel Xeon), summing to 78 s.", "Our DFT code, r²SCAN single point, 9 runs: from 9 s (10 atoms, 240 k-points, spin-polarised, light settings) to 44 s (20 atoms, 160 k-points, spin-polarised, light settings) on 16 vCPUs (Intel Xeon), summing to 3.6 min.", "Our DFT code, r²SCAN relaxation (10 atoms, 240 k-points, 6 steps): 12 s on 16 vCPUs (Intel Xeon).", "Our DFT code, r²SCAN single point with band energies (10 atoms, 336 k-points, bands at 485 k-points): 28 s on 16 vCPUs (Intel Xeon).", "Our DFT code, r²SCAN single point with density of states (10 atoms, 120 k-points, 960-point k-mesh for the density of states): 8 s on 16 vCPUs (Intel Xeon).", "Our DFT code, r²SCAN+SOC single point with density of states (10 atoms, 120 k-points, 960-point k-mesh for the density of states): 35 s on 16 vCPUs (Intel Xeon).", "Together these used 86 vCPU-minutes."]}}